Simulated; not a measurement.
{"formula": "Zn2SnSiAs4", "space_group": "I-4", "property": "electric field gradients and quadrupole couplings", "method": {"name": "r²SCAN", "program": "dft", "known_error": "In our tests on 74 crystals, 83 quadrupole couplings of various elements lay typically 10% from the measured ones, and within 25% four times in five, though small ones can be far off."}, "notes": ["The gradients are for atoms at rest. Vzz is the tensor's principal value of largest size. A coupling is the size of eQVzz/h, for the isotope's tabulated quadrupole moment Q (Stone, IAEA, INDC(NDS)-0833, 2021). A site's number counts its element's sites in the structure's order.", "Spin–orbit coupling is left out, which can move the gradients at and beside Sn. In our tests it moved some heavy elements' by next to nothing, and Bi's in Bi₂Se₃ by over half."], "structure": {"cell": {"a": 5.731, "c": 11.359}, "sites": [["Zn", "2a", 0, 0, 0], ["Zn", "2c", 0, 0.5, 0.25], ["Sn", "2b", 0, 0, 0.5], ["Si", "2d", 0, 0.5, 0.75], ["As", "8g", 0.2298, 0.2454, 0.8672]], "relaxed_in": "r²SCAN", "starting_structure": "a calculated one from the Open Quantum Materials Database"}, "values": {"sites": {"Zn1": {"Vzz_1e21_V_per_m2": -0.98, "asymmetry": 0.0, "isotope": "67Zn", "quadrupole_coupling_size_MHz": 2.9, "highest_NQR_line_MHz": 0.871}, "Zn2": {"Vzz_1e21_V_per_m2": 2.04, "asymmetry": 0.0, "isotope": "67Zn", "quadrupole_coupling_size_MHz": 6.02, "highest_NQR_line_MHz": 1.81}, "Sn": {"Vzz_1e21_V_per_m2": -0.87, "asymmetry": 0.0}, "Si": {"Vzz_1e21_V_per_m2": 0.21, "asymmetry": 0.0}, "As": {"Vzz_1e21_V_per_m2": -15.0, "asymmetry": 0.75, "Vzz_axis": "at 90° to its shortest bond (to Si)", "isotope": "75As", "quadrupole_coupling_size_MHz": 113, "highest_NQR_line_MHz": 61.3}}}, "ground_state": {"method": "r²SCAN", "program": "dft", "energy_above_hull_meV_per_atom": 7, "magnetic_order": "none"}, "notes_on_the_results": {"notes": ["By Löwdin's projections, As's p orbital along the axis of Vzz holds 1.59 electrons, and the two across it 1.21 each on average. These counts move charge from anions to cations, so they compare only between sites with like neighbours, and to about 0.03 electron. They can explain a change of tens of percent in a gradient, but no smaller one.", "The remaining notes are on the crystal's structure and ground state.", "At its size, the gap in r²SCAN is typically 20 to 40% too narrow, by our tests, and can be under half the real one."]}, "run_times": {"this_property": ["r²SCAN single point with electric field gradients (8 atoms, 200 k-points): 26 s on 4 vCPUs (AMD EPYC).", "r²SCAN single point (8 atoms, 200 k-points): 32 s on 4 vCPUs (AMD EPYC).", "Together these used 3.9 vCPU-minutes."]}}